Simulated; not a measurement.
{"material": "amorphous SiO₂/largely crystalline HfO₂ with an oxide layer of 50% Gd and 50% Tm", "family": "dipole layers between amorphous silica and largely crystalline hafnia", "design": {"dopant": "Tm", "codopant": "Gd", "share": 50}, "added_cations_1e14_per_cm2": {"Gd": 3.63, "Tm": 3.63}, "method": "Learned potentials made this structure. NEP89 quenched the two films, and PET-MAD relaxed them, and then, with every mass set to 25 u, melted the middle of the stack at 5000 K, held it at 3200 K for 4.5 ps, cooled it to 1400 K in 9 ps and then to 100 K, and relaxed it. r²SCAN in VASP at 420 eV (PAW, Γ point, dipole correction) then relaxed it for up to 12 steps, towards 0.12 eV/Å. Atoms tagged 0 stayed where the potentials put them, and those tagged 2 moved as one body. A threshold shift is the vacuum step of a blank, which is the same stack with a layer of HfO₂, less this stack's. The learned potential is poor for open 4f shells, so it melted Y in place of Gd, and only the DFT relaxation tells the two apart. There Gd is trivalent, with its 4f electrons held in the core, so their levels are left out of the gap. The learned potential is poor for open 4f shells, so it melted Lu in place of Tm, and only the DFT relaxation tells the two apart. There Tm is trivalent, with its 4f electrons held in the core, so their levels are left out of the gap. Our DFT code has no PAW file of Eu, Gd or Yb with 4f in the core, so VASP calculated these cells. The undoped ones are our DFT code's.", "check_against_measurements": "This method missed its check: for six elements, differences between mean shifts were 0.32 V off, where 0.25 was allowed and predicting no change gives 0.44. That supports a large change's direction, and not its size. The other quantities are unchecked. Measured with Gd alone, in other stacks: about −0.35 V from a cap of unknown dose, though +0.11 V without the gate's silicon overlayer (Caraveo-Frescas et al., Applied Physics Letters, 2012). No measured shift was compared for Tm.", "limits": "There is no silicon channel, gate metal or fixed charge, and the layer was put at the interface by hand. The potentials have no explicit long-range electrostatics. PET-MAD's energies favour large dipoles more than r²SCAN's do, so it probably exaggerates differences between layers. The slab's free faces can set its gap. The melt's height is fixed by an assumed volume for each oxide, which the added thickness mostly repeats.", "note": "This is one small glass. Its step scatters from glass to glass by 0.6 to 1.2 V, depending on the layer, so only the mean of many is a prediction. A state's shares are of its weight inside VASP's PAW spheres, and another division would give other shares.", "caution": "Some of these results are doubtful; see the notes after them.", "zero_of_the_shifts": "The blank only adds HfO₂ to HfO₂, which should shift nothing, yet its vacuum step lies 0.26 ± 0.05 V from that of the stack with no layer, for an unknown cause. So the zero of these shifts is unsure by about that much, and those from the blank were mostly more negative than the measured ones.", "threshold_shift_of_all_cells_V": {"mean": -0.281, "standard_error": 0.082, "cells": 128, "mean_from_the_stack_with_no_layer": -0.016}, "r2SCAN": {"vacuum_step_hafnia_less_silica_eV": -2.031, "slab_gap_eV": 3.598, "highest_filled_state_shares": {"O": 0.95, "Si": 0.01, "Hf": 0.0, "Gd": 0.0, "Tm": 0.04}, "lowest_empty_state_shares": {"O": 0.14, "Si": 0.0, "Hf": 0.86, "Gd": 0.0, "Tm": 0.0}, "threshold_shift_V": 1.08, "largest_force_left_eV_per_angstrom": 0.356, "dopants": {"Gd": {"effective_coordination_number": 5.68, "oxygen_bond_angstrom": 2.319, "share_of_its_oxygens_on_Si": 0.4, "share_of_its_oxygens_on_Hf": 0.68}, "Tm": {"effective_coordination_number": 5.14, "oxygen_bond_angstrom": 2.216, "share_of_its_oxygens_on_Si": 0.74, "share_of_its_oxygens_on_Hf": 0.26}}, "Si_O_Si_bridges": 40, "oxygens_on_one_Si": 16, "O_O_bonds": 0}, "structure_from_the_learned_potentials": {"cell_angstrom": [10.5, 10.5, 29.0], "elements": "O O O O Si O O Si O O O Si O O Si O O Si O O O O O O O O O O Si O Si O Si O O Si O Si O O O O Si O Si O O Si O O Si Si Si O O Si O O O O O Si Si O Si Si O Si Si Si O O O O O O O O O O Hf Hf Hf Hf Hf O Hf O O Hf Hf O O O O O O O O Hf O O O Hf Hf O Hf O O Hf Hf O Hf O O Hf O O O O O O Hf O O Hf Hf Hf O O Hf Hf Hf O Hf O O O O O O O O O Gd O O O O O O O Tm Gd O Tm O Gd Tm Tm Gd O O O", "tags": "01000010101100001000110010110110011101110110101010101000111111100011011021212121222121112212122222112212122111122221211112211211211122221111122111111111111111111111", "positions_angstrom": [[1.927, 1.31, 7.57], [7.627, 5.222, 13.88], [3.949, 4.829, 5.798], [0.362, 1.265, 5.449], [1.901, 1.433, 5.937], [4.692, 8.739, 5.314], [6.344, 5.228, 9.92], [2.369, 4.428, 5.928], [6.462, 1.19, 11.583], [0.579, 6.617, 7.372], [9.985, 6.82, 12.889], [7.049, 3.82, 14.428], [9.398, 4.539, 7.15], [5.057, 4.369, 7.999], [8.849, 8.543, 5.994], [2.846, 0.21, 5.422], [9.131, 1.168, 11.498], [0.757, 1.27, 8.686], [10.086, 7.746, 5.273], [2.122, 8.178, 5.793], [5.156, 6.741, 11.548], [0.264, 3.77, 11.944], [7.41, 8.107, 5.361], [7.438, 3.297, 8.375], [5.348, 2.659, 9.877], [5.612, 6.641, 6.608], [4.907, 7.766, 9.241], [10.307, 9.269, 11.896], [5.364, 5.053, 6.568], [1.715, 7.324, 11.655], [3.787, 3.756, 14.692], [6.166, 9.104, 7.432], [8.04, 3.655, 6.898], [2.451, 4.388, 10.812], [0.114, 5.006, 9.48], [8.718, 8.182, 9.236], [9.86, 1.13, 7.882], [4.047, 6.356, 15.748], [3.79, 1.248, 11.488], [0.932, 2.575, 9.658], [2.357, 2.89, 5.375], [8.712, 9.725, 9.761], [5.929, 6.821, 10.156], [6.804, 4.389, 6.087], [0.94, 4.01, 10.453], [1.598, 4.3, 7.384], [8.232, 8.443, 19.175], [5.981, 8.136, 6.125], [6.039, 2.626, 19.349], [1.528, 5.65, 5.174], [5.143, 1.226, 10.628], [9.491, 1.085, 6.294], [6.084, 3.857, 9.117], [8.904, 10.156, 5.843], [3.611, 9.394, 7.62], [0.962, 7.053, 5.855], [3.331, 4.804, 15.886], [9.934, 7.477, 10.109], [7.366, 7.516, 9.802], [0.649, 0.157, 9.879], [3.266, 2.276, 15.048], [7.796, 1.286, 12.468], [10.052, 7.422, 14.494], [8.875, 8.168, 7.568], [4.966, 9.235, 8.511], [0.256, 5.11, 7.888], [8.691, 8.196, 14.914], [0.163, 7.691, 11.581], [3.306, 9.262, 6.021], [9.804, 10.352, 10.788], [5.163, 10.479, 9.54], [8.444, 2.309, 6.074], [2.602, 6.598, 23.764], [4.294, 5.015, 18.291], [2.598, 1.349, 23.767], [9.861, 5.953, 15.316], [6.1, 9.039, 23.823], [10.315, 3.221, 15.547], [4.347, 1.389, 21.813], [6.157, 1.561, 16.3], [9.601, 5.227, 22.293], [4.35, 2.642, 23.397], [0.852, 7.891, 23.394], [0.729, 1.268, 15.814], [7.849, 7.892, 23.394], [2.359, 10.425, 16.126], [9.602, 9.746, 18.254], [2.617, 0.168, 20.095], [7.85, 1.391, 21.812], [0.851, 2.641, 23.395], [2.554, 3.971, 18.367], [2.601, 9.039, 23.826], [0.992, 1.235, 13.926], [0.852, 4.113, 22.006], [0.846, 1.39, 21.811], [2.601, 3.79, 23.824], [9.599, 6.596, 23.765], [7.848, 6.641, 21.81], [5.785, 7.656, 19.301], [1.048, 1.458, 19.664], [6.099, 6.598, 23.765], [9.601, 3.787, 23.818], [4.507, 10.344, 18.091], [2.603, 10.477, 22.298], [4.314, 0.868, 16.141], [6.1, 1.349, 23.767], [6.1, 5.228, 22.294], [7.818, 2.759, 13.376], [9.597, 5.751, 20.18], [6.352, 9.338, 18.49], [4.35, 6.363, 19.733], [7.85, 9.364, 22.007], [6.1, 10.478, 22.297], [9.601, 9.036, 23.818], [6.101, 3.789, 23.821], [7.782, 6.517, 19.612], [4.348, 6.639, 21.808], [7.834, 0.122, 13.514], [2.671, 2.688, 19.92], [0.849, 5.234, 18.051], [3.342, 7.599, 16.565], [4.35, 4.112, 22.007], [4.35, 7.89, 23.395], [8.814, 3.007, 18.643], [8.196, 5.692, 17.79], [7.851, 2.642, 23.395], [7.769, 1.661, 19.675], [9.715, 4.156, 17.246], [4.35, 9.362, 22.008], [2.487, 5.234, 20.136], [0.912, 6.575, 19.614], [4.362, 1.409, 19.584], [9.602, 10.477, 22.295], [0.854, 9.364, 22.008], [2.601, 5.227, 22.294], [7.85, 4.114, 22.006], [6.084, 0.193, 20.184], [2.77, 7.635, 19.561], [6.19, 5.371, 20.219], [9.637, 0.457, 20.051], [0.935, 2.683, 17.879], [9.601, 1.345, 23.767], [0.849, 6.638, 21.81], [7.782, 0.32, 18.178], [2.195, 2.282, 12.431], [7.684, 3.848, 15.959], [5.435, 3.684, 14.6], [6.813, 8.59, 16.74], [5.572, 6.0, 16.135], [9.643, 0.108, 16.323], [0.366, 8.139, 18.479], [3.753, 6.804, 14.199], [2.926, 8.781, 14.682], [7.508, 10.279, 15.494], [4.772, 9.94, 14.936], [7.582, 6.604, 15.847], [0.891, 0.171, 18.19], [2.477, 9.151, 18.077], [9.705, 4.472, 13.682], [3.294, 5.997, 12.061], [5.924, 3.673, 17.375], [3.128, 4.14, 13.298], [0.915, 8.194, 14.724], [3.921, 2.438, 17.748]]}, "structure_after_r2SCAN": {"cell_angstrom": [10.5, 10.5, 29.0], "elements": "O O O O Si O O Si O O O Si O O Si O O Si O O O O O O O O O O Si O Si O Si O O Si O Si O O O O Si O Si O O Si O O Si Si Si O O Si O O O O O Si Si O Si Si O Si Si Si O O O O O O O O O O Hf Hf Hf Hf Hf O Hf O O Hf Hf O O O O O O O O Hf O O O Hf Hf O Hf O O Hf Hf O Hf O O Hf O O O O O O Hf O O Hf Hf Hf O O Hf Hf Hf O Hf O O O O O O O O O Gd O O O O O O O Tm Gd O Tm O Gd Tm Tm Gd O O O", "tags": "01000010101100001000110010110110011101110110101010101000111111100011011021212121222121112212122222112212122111122221211112211211211122221111122111111111111111111111", "positions_angstrom": [[1.927, 1.31, 7.57], [7.64, 5.073, 13.472], [3.949, 4.829, 5.798], [0.362, 1.265, 5.449], [1.901, 1.433, 5.937], [4.692, 8.739, 5.314], [6.303, 5.213, 9.948], [2.369, 4.428, 5.928], [6.586, 1.111, 11.33], [0.579, 6.617, 7.372], [10.176, 6.727, 12.779], [7.063, 3.638, 13.932], [9.398, 4.539, 7.15], [5.057, 4.369, 7.999], [8.849, 8.543, 5.994], [2.846, 0.21, 5.422], [9.301, 1.181, 11.268], [0.757, 1.27, 8.686], [10.086, 7.746, 5.273], [2.122, 8.178, 5.793], [5.394, 6.874, 11.618], [0.547, 3.798, 11.808], [7.41, 8.107, 5.361], [7.438, 3.297, 8.375], [5.291, 2.696, 9.892], [5.612, 6.641, 6.608], [5.004, 7.79, 9.295], [10.41, 9.252, 11.882], [5.364, 5.053, 6.568], [1.942, 7.571, 11.858], [3.85, 3.445, 13.991], [6.166, 9.104, 7.432], [8.04, 3.655, 6.898], [2.419, 4.879, 10.223], [-0.073, 4.876, 9.434], [8.862, 8.107, 9.218], [9.86, 1.13, 7.882], [4.036, 5.929, 15.306], [3.868, 1.047, 11.424], [1.094, 2.539, 9.687], [2.357, 2.89, 5.375], [8.814, 9.639, 9.744], [6.066, 6.84, 10.172], [6.804, 4.389, 6.087], [1.057, 4.087, 10.285], [1.598, 4.3, 7.384], [7.975, 7.936, 18.504], [5.981, 8.136, 6.125], [5.773, 2.057, 18.832], [1.528, 5.65, 5.174], [5.182, 1.201, 10.536], [9.491, 1.085, 6.294], [6.078, 3.851, 9.115], [8.904, 10.156, 5.843], [3.611, 9.394, 7.62], [0.962, 7.053, 5.855], [3.318, 4.398, 15.225], [10.164, 7.466, 10.078], [7.547, 7.39, 9.788], [0.764, 0.117, 9.846], [3.305, 1.951, 14.275], [7.93, 1.168, 12.17], [10.153, 7.124, 14.438], [8.875, 8.168, 7.568], [4.966, 9.235, 8.511], [0.256, 5.11, 7.888], [8.804, 7.914, 14.84], [0.338, 7.705, 11.575], [3.306, 9.262, 6.021], [9.917, 10.278, 10.727], [5.199, 10.529, 9.414], [8.444, 2.309, 6.074], [2.382, 6.032, 23.126], [4.028, 4.516, 17.699], [2.378, 0.783, 23.129], [9.843, 5.6, 15.066], [5.88, 8.473, 23.185], [10.249, 2.846, 15.109], [4.127, 0.823, 21.175], [5.963, 1.293, 15.806], [9.38, 4.661, 21.655], [4.13, 2.076, 22.759], [0.631, 7.325, 22.757], [0.494, 0.839, 15.428], [7.629, 7.326, 22.756], [2.263, 10.154, 15.543], [9.343, 9.233, 17.591], [2.383, -0.402, 19.471], [7.629, 0.825, 21.174], [0.63, 2.075, 22.758], [2.325, 3.44, 17.86], [2.381, 8.473, 23.188], [0.84, 0.838, 13.552], [0.632, 3.547, 21.369], [0.626, 0.824, 21.173], [2.38, 3.224, 23.186], [9.379, 6.03, 23.127], [7.627, 6.075, 21.172], [5.576, 7.142, 18.75], [0.834, 0.878, 19.066], [5.878, 6.032, 23.127], [9.38, 3.221, 23.18], [4.311, 9.888, 17.474], [2.382, 9.911, 21.66], [4.118, 0.565, 15.563], [5.88, 0.783, 23.129], [5.88, 4.662, 21.656], [7.968, 2.643, 12.966], [9.376, 5.222, 19.584], [6.077, 8.803, 17.871], [4.107, 5.881, 19.102], [7.63, 8.798, 21.369], [5.88, 9.912, 21.659], [9.381, 8.47, 23.18], [5.881, 3.223, 23.184], [7.542, 6.042, 19.052], [4.128, 6.073, 21.17], [7.984, -0.048, 13.15], [2.442, 2.12, 19.369], [0.679, 4.737, 17.503], [3.421, 7.12, 16.204], [4.13, 3.546, 21.369], [4.13, 7.324, 22.757], [8.428, 2.509, 18.021], [8.004, 5.224, 17.295], [7.63, 2.076, 22.757], [7.503, 1.092, 19.053], [9.495, 3.695, 16.771], [4.13, 8.796, 21.37], [2.28, 4.706, 19.559], [0.688, 6.071, 19.016], [4.123, 0.867, 18.974], [9.382, 9.911, 21.657], [0.634, 8.798, 21.37], [2.38, 4.661, 21.656], [7.63, 3.548, 21.368], [5.858, -0.378, 19.578], [2.518, 7.108, 18.963], [5.961, 4.834, 19.577], [9.405, -0.092, 19.401], [0.646, 2.196, 17.424], [9.38, 0.779, 23.13], [0.629, 6.072, 21.172], [7.495, -0.216, 17.548], [2.035, 1.894, 12.117], [7.663, 3.53, 15.456], [5.485, 3.38, 13.937], [6.478, 8.124, 16.099], [5.54, 5.485, 15.695], [9.357, -0.164, 15.815], [0.102, 7.649, 17.946], [3.775, 6.518, 13.804], [2.867, 8.463, 13.981], [7.196, 9.97, 15.008], [4.679, 9.642, 14.371], [7.501, 6.266, 15.407], [0.646, -0.315, 17.507], [2.201, 8.588, 17.347], [9.754, 4.21, 13.401], [3.479, 5.943, 11.697], [5.859, 3.306, 16.924], [3.265, 3.901, 12.589], [1.012, 7.833, 14.86], [3.648, 1.949, 17.185]]}, "notes_on_the_results": {"known_limit": "Where our DFT code holds a lanthanide's 4f shell in the core, it uses pslibrary's PAW files with an added f projector. That projector was set by agreement with VASP, so a repeat in VASP isn't wholly independent. "}, "run_times": ["melt and quench of 2 cells with the learned potential PET-MAD, 64 runs (164 atoms): 3,252 to 5,712 s each on 4 vCPUs (AMD EPYC, Intel Xeon).", "r²SCAN relaxation in VASP, 128 runs (164 atoms): 1,380 to 11,804 s each on 16 vCPUs (AMD EPYC, Intel Xeon).", "HSE06 single point in VASP, 4 runs (164 atoms): 1,364 to 2,276 s each on 16 vCPUs (AMD EPYC)."]}